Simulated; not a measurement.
{"property": "capture of carriers at a defect's level", "host": "α-Al₂O₃", "formula": "Al2O3", "space_group": "R-3c", "defect": "Te on a site of O", "symbol": "Te_O", "level": "(+6/+5)", "series": ["Capture at the levels of Te_O in α-Al₂O₃", "Capture at the (+6/+5) level of Te_O in α-Al₂O₃, alone and with a neighbouring defect", "Capture at the (+6/+5) level of defects on a site of O in α-Al₂O₃", "Capture at the (+6/+5) level of Te on an anion's site, in several hosts"], "method": "Every value is calculated by DFT, and not measured, in our plane-wave PAW DFT code. Each is under its method's name: the screened hybrid HSE06; DD-r²SCAN, which is r²SCAN with a share of 1/ε∞ = 0.322 of unscreened exact exchange; the middle-range hybrid HISS; or plain r²SCAN, whose gap is too narrow. The cell has 190 sites, on r²SCAN's lattice, with one mean-value k-point and smooth cutoffs centred on 510 eV (HSE06 and HISS) and 540 eV (DD-r²SCAN and r²SCAN). Each charge's start came from a search of many sites, shapes and spins in r²SCAN and HSE06. HSE06 relaxed those starts. To find two states that a downhill path joins, one charge's structure is then given the other charge and relaxed. Each method relaxed both states at those spins, and followed each along the line through the minima, with closed shells kept unpolarised. Lower electronic states were searched for at both minima's structures, and not at the other points. The points take a looser SCF tolerance than the default, which moved a test's energy by under 0.2 meV. Where the carrier leaves its orbital on the defect, the difference of the two curves is extended as a straight line. Levels have Kumagai and Oba's correction (Phys. Rev. B 89, 195205), and count from that method's own band edges. The ions beyond the cell are added, as a second vibration that a point charge displaces, to the relaxation energies, Huang–Rhys factors, light, barriers and cross-sections. Cross-sections follow Alkauskas, Yan and Van de Walle (Phys. Rev. B 90, 075202), on each method's anharmonic curves. All take HSE06's electron–phonon coupling with the bands within 26 meV of the edge, uncorrected for the cell's charge, and a point charge's Sommerfeld factor at HSE06's harmonic mean mass. That analysis is by our own code. There is no spin–orbit coupling, dispersion term, vibrational entropy or narrowing of the gap by vibrations.", "lab_check": {"result": "This kind missed most of the marks that were set before it was compared with measurements. Only its levels passed. The figures are HSE06's, mostly for Si, Ge and GaN, and no gate oxide or silicon nitride was checked.", "levels": "Passed in HSE06 and DD-r²SCAN, and missed in the other two. 55 of 57 were found, and missed by 0.13 eV on average (10% of the gap), and by up to 0.67. DD-r²SCAN's missed by 0.13, HISS's by 0.18 and r²SCAN's by 0.28. Differences within a host missed by 0.14 eV, which is 90% of their mean size, though those over 0.2 eV had the right sign in 93% of pairs. The only three in oxides (Ga₂O₃ and ZnO) were all about 0.4 eV too shallow (34 to 71% of their depth). HSE06's gaps of GaN and AlN are 8% too narrow, and the other hybrids' 5 to 16% too wide. Oxides' gaps may be further off.", "relaxation_energies": "Missed. 20 were too large by 0.17 eV on average (53% of the measured mean), as an offset and not a factor, and the other hybrids' were larger still. In GaN about 0.07 eV of that comes from how the measured ones are defined. Changes within a host were good to 28%, and those over 0.1 eV had the right sign in 96% of pairs. Ten phonon energies were 37% too low, largely as they leave out the ions beyond the cell.", "light": "Missed. All 16 energies were too low, by 0.45 eV on average (17%; DD-r²SCAN's missed by 12% and HISS's by 11%) and by up to 1.3 in ZnO, though changes over 0.2 eV within a host all had the right sign. Ten widths in GaN were within 11% on average, but their order was unreliable.", "cross_sections": "Missed badly. 30 of 44 got a value. The 16 that release under three times their relaxation energy were off by a median factor of 10, and by up to 10⁵. The other 14 were off by a median factor of about 6,000, and by up to 10¹⁰ or more, nearly all too low, as were all 7 at attractive centres.", "barriers": "Missed. The cross-sections' own had a value for only 11, which missed by 0.02 eV on average, or as much as their size. Of the 16 classical barriers on the curves, 8 were under 0.1 eV, and the rest were 0.12 to 2.3 eV. So a high barrier or a small cross-section here doesn't show that the real capture is slow."}, "known_error": "A random sample, of 69 levels of 25 defects, was repeated in HSE06 in a cell about twice as large, at one k-point. In gaps over 2 eV the levels moved by 0.3% of the gap on average, the relaxation energies by 1.5% of their mean and the barriers by 5% of theirs. In narrower gaps those were 1.3%, 7% and 27%, the last mostly in a few cases. Cross-sections typically moved under twofold, but at worst by over 10⁵ (in Ge). By the later, fuller set of those repeats, about one in nine distances between the minima, and one in seven Huang–Rhys factors, moved by 10% or more. Searching 26 crossings in all coordinates changed their barriers by about 20% of their mean, and lowered 5 by over 0.1 eV. In a small cell, VASP's HSE06 repeated 172 sums of the two relaxation energies to 0.3% of their mean in the wider gaps, and to 0.5% in the narrower. In one more it ended in another electronic state, and was 55% higher. A barrier that rests on an extended curve is rough. Searching 47 defects again, with three times the random moves, found a state that was over 0.1 eV lower at 5 of their 154 stable charges (3%), all in oxides.", "definitions": "Q is the mass-weighted distance along the straight line from the higher charge's minimum (x = 0) to the lower's (x = 1). A charge's relaxation energy is its energy at the other's structure above its own minimum. Its phonon energy is from the cell's curvature along Q about that minimum, and its Huang–Rhys factor counts the phonons in its relaxation. A barrier on the curves is the least classical energy at which the two states meet, with the carrier at its band's edge. Tunnelling or a crossing off the line can make a real activation energy far lower, and a repulsive centre's field adds to it. Marcus's is (released − λ)²/4λ, for the mean relaxation energy λ, where the two are within twofold. A capture is inverted if it releases more than the final charge's relaxation energy. Light's energies are vertical ones, between the level and that band's edge. They're given where they lie in the gap and both charges keep the carrier on the defect, and don't show that it glows. A width is at half height, for a Gaussian. It takes one vibration along the line for all those in the cell, and so is narrower than they would give wherever soft and stiff ones both take part. A cross-section is for direct capture by many phonons alone, into one final structure, and is the coefficient over √(3kT/m), with the density-of-states mass. It leaves out capture through excited or hydrogen-like states, other vibrations, Auger capture and light, so a real one can be far larger. The carrier is taken to be in its band, though many oxides trap holes by themselves. A host's atom between the sites, with an empty site beside it, has sometimes just swung aside by about 1 Å, with its bonds whole. A small v is a vacancy.", "notes_with_values_in_HSE06_unless_they_name_another_method": ["Some of these results are doubtful; see the notes after them."], "band_gap_eV": {"HSE06": 8.11, "DD-r²SCAN": 10.15, "HISS": 9.45, "r²SCAN": 7.15}, "level_above_valence_band_eV": {"HSE06": 1.39, "DD-r²SCAN": 2.32, "HISS": 1.99, "r²SCAN": 0.57}, "distance_between_the_minima_u½Å": {"HSE06": 4.28, "DD-r²SCAN": 4.84, "HISS": 4.78, "r²SCAN": 3.95}, "longest_move_of_an_atom_Å": {"HSE06": 0.31, "DD-r²SCAN": 0.36, "HISS": 0.35, "r²SCAN": 0.3}, "part_of_each_relaxation_energy_from_ions_beyond_the_cell_eV": 0.39, "states": [{"charge": 6, "net_spin_μB": 0, "structure_in_HSE06": "One Al lies between the sites, with 6 O at 1.80 to 2.06 Å. One Al lies between the sites, with 6 O at 1.80 to 1.95 Å, 1 Al at 2.34 Å and 1 Te at 2.73 Å. One Te lies between the sites, with 4 O at 1.86 to 2.20 Å and 4 Al at 2.73 to 2.97 Å. A 6-fold site of Al is empty, 4.16 Å from the Al, 1.71 Å from the Al and 1.07 Å from the Te. A 6-fold site of Al is empty, 1.51 Å from the Al, 4.36 Å from the Al and 1.73 Å from the Te. A 4-fold site of O is empty, 3.19 Å from the Al, 3.40 Å from the Al and 1.07 Å from the Te.", "relaxation_energy_eV": {"HSE06": 1.5, "DD-r²SCAN": 1.72, "HISS": 1.72, "r²SCAN": 1.33}, "phonon_energy_meV": {"HSE06": 32, "DD-r²SCAN": 33, "HISS": 34, "r²SCAN": 30}, "Huang_Rhys_factor": {"HSE06": 38.0, "DD-r²SCAN": 43.0, "HISS": 43.0, "r²SCAN": 35.0}}, {"charge": 5, "net_spin_μB": 1, "structure_in_HSE06": "One Al lies between the sites, with 6 O at 1.80 to 2.02 Å. One Al lies between the sites, with 6 O at 1.81 to 2.02 Å. One Te lies between the sites, with 2 O at 1.86 Å and 5 Al at 2.87 to 3.01 Å. A 6-fold site of Al is empty, 4.21 Å from the Al, 1.57 Å from the Al and 1.35 Å from the Te. A 6-fold site of Al is empty, 1.56 Å from the Al, 4.22 Å from the Al and 1.41 Å from the Te. A 4-fold site of O is empty, 3.24 Å from the Al, 3.25 Å from the Al and 1.08 Å from the Te.", "relaxation_energy_eV": {"HSE06": 2.05, "DD-r²SCAN": 2.4, "HISS": 2.39, "r²SCAN": 1.87}, "phonon_energy_meV": {"HSE06": 27, "DD-r²SCAN": 27, "HISS": 27, "r²SCAN": 28}, "Huang_Rhys_factor": {"HSE06": 64.0, "DD-r²SCAN": 79.0, "HISS": 78.0, "r²SCAN": 56.0}}], "electron_capture": {"reaction": "Te_O(+6) + e⁻ → Te_O(+5)", "centre": "attractive", "energy_released_eV": {"HSE06": 6.72, "DD-r²SCAN": 7.83, "HISS": 7.46, "r²SCAN": 6.58}, "barrier_rests_on_an_extended_curve_in": "HSE06, DD-r²SCAN, HISS and r²SCAN", "barrier_on_the_curves_eV": {"HSE06": "over 2.5", "DD-r²SCAN": "over 2.5", "HISS": "over 2.5", "r²SCAN": "over 2.5"}, "Marcus's_barrier_eV": {"HSE06": "over 2.5", "DD-r²SCAN": "over 2.5", "HISS": "over 2.5", "r²SCAN": "over 2.5"}, "emitted_light_eV": {"HSE06": 4.67, "DD-r²SCAN": 5.43, "HISS": 5.06, "r²SCAN": 4.71}, "its_width_at_0_K_eV": {"HSE06": 0.71, "DD-r²SCAN": 0.73, "HISS": 0.73, "r²SCAN": 0.69}, "absorbed_light_that_frees_the_carrier_eV": {"DD-r²SCAN": 9.54, "HISS": 9.17}, "doubts_on_the_cross_section": "In HSE06 the capture releases over three times its relaxation energy, where one vibration gives far too little, and other routes usually take over. An attractive centre often captures much faster through its hydrogen-like states.", "direct_multiphonon_cross_section_at_300_K_cm²": {"HSE06": "under 1e-24", "DD-r²SCAN": "under 1e-24", "HISS": "under 1e-24", "r²SCAN": "under 1e-24"}, "in_HSE06": {"coupling_eV_per_u½Å": 0.049, "coupling_taken_at": "Te_O(+5)", "Sommerfeld_factor_at_300_K": 60.0}}, "hole_capture": {"reaction": "Te_O(+5) + h⁺ → Te_O(+6)", "centre": "repulsive", "energy_released_eV": {"HSE06": 1.39, "DD-r²SCAN": 2.32, "HISS": 1.99, "r²SCAN": 0.57}, "barrier_on_the_curves_eV": {"HSE06": 0.0, "HISS": 0.02}, "Marcus's_barrier_eV": {"HSE06": 0.02, "DD-r²SCAN": 0.01, "HISS": 0.0, "r²SCAN": 0.17}, "emitted_light_eV": {"DD-r²SCAN": 0.61, "HISS": 0.27}, "absorbed_light_that_frees_the_carrier_eV": {"HSE06": 3.44, "DD-r²SCAN": 4.72, "HISS": 4.38, "r²SCAN": 2.44}, "doubts_on_the_cross_section": "The coupling along the line is very weak, as it is where symmetry forbids it, so other vibrations, or a band just past the edge, may carry the capture. A point charge overstates the repulsion of so heavy or weakly screened a carrier.", "direct_multiphonon_cross_section_at_300_K_cm²": {"HSE06": "under 1e-24", "DD-r²SCAN": "under 1e-24", "HISS": "under 1e-24", "r²SCAN": "under 1e-24"}, "in_HSE06": {"coupling_eV_per_u½Å": 0.0027, "coupling_taken_at": "Te_O(+6)", "Sommerfeld_factor_at_300_K": 1.1e-11}}, "agreement_between_methods": {"the_level_lies": {"in the gap's lower half": "HSE06, DD-r²SCAN, HISS and r²SCAN"}, "the_lower_barrier_on_the_curves_is": {"the hole's": "HSE06, DD-r²SCAN, HISS and r²SCAN"}, "the_electron's_capture_is": {"inverted": "HSE06, DD-r²SCAN, HISS and r²SCAN"}, "the_hole's_capture_is": {"not inverted": "HSE06 and r²SCAN", "inverted": "DD-r²SCAN and HISS"}, "range_of_λ_among_the_hybrids_as_percent_of_its_mean": 14}, "atoms_in_HSE06": {"orbital_that_takes_the_carrier": "By Löwdin's projections at x = 0.5 and one k-point, which can make like atoms differ, it has 55% on Te1 (mostly p), 9% on O2 (mostly p) and 8% on O1 (mostly p), and 1% on the half of the atoms that is furthest from the defect.", "bonds_and_near_distances_that_change_most_Å_from_+6_to_+5": ["O1–Te1 2.086 → 2.630", "O1–Al5 2.402 → 2.036", "Al1–Te1 3.216 → 2.949", "Al4–O2 2.227 → 1.980", "Al2–Te1 2.730 → 2.890", "Al3–O2 2.193 → 2.040"], "columns": "atom | place at x = 0, in Å from the defect's middle | move to x = 1, in Å | moments at x = 0 and 1, in μB | Bader charges likewise", "nearest_atoms": ["Al1 | 0.32 -0.02 2.92 | -0.01 -0.01 0.04 | 0.00 0.02 | 2.57 2.57", "Al2 | 0.37 0.03 -2.94 | -0.07 -0.01 0.12 | 0.00 0.02 | 2.57 2.57", "Te1 | -0.14 0.00 -0.26 | 0.06 -0.01 0.31 | 0.00 0.52 | 2.33 1.72", "O1 | -0.47 -1.25 -1.90 | 0.00 -0.23 -0.20 | 0.00 0.06 | -1.55 -1.69", "O2 | -0.51 1.33 -1.98 | -0.14 0.12 -0.18 | 0.00 0.07 | -1.58 -1.69", "O3 | 1.99 -0.10 2.28 | -0.02 0.00 -0.01 | 0.00 0.01 | -1.72 -1.71", "O4 | 1.97 0.07 -2.10 | 0.00 0.01 -0.01 | 0.00 0.01 | -1.70 -1.71", "O5 | -0.48 1.44 2.22 | 0.01 0.03 0.04 | 0.00 0.05 | -1.70 -1.69", "O6 | -0.64 -1.41 2.25 | 0.00 -0.04 0.06 | 0.00 0.06 | -1.70 -1.70", "O7 | 1.11 1.33 0.10 | 0.02 0.07 0.02 | 0.00 0.05 | -1.41 -1.40", "O8 | 1.07 -1.37 0.07 | 0.05 -0.05 -0.02 | 0.00 0.05 | -1.41 -1.40", "O9 | 1.06 -1.28 -4.11 | 0.04 0.01 -0.02 | 0.00 0.00 | -1.73 -1.73", "O10 | 1.01 1.33 -4.14 | -0.01 0.01 0.00 | 0.00 0.00 | -1.73 -1.73", "O11 | -1.20 -0.03 -4.09 | -0.02 -0.03 -0.05 | 0.00 0.00 | -1.73 -1.73", "Al3 | -2.36 1.63 -0.85 | 0.10 -0.04 -0.08 | 0.00 0.01 | 2.56 2.56", "Al4 | -2.15 1.45 -3.48 | 0.05 0.01 -0.02 | 0.00 0.00 | 2.59 2.59", "Al5 | 0.32 -2.88 -3.47 | -0.05 0.06 0.03 | 0.00 0.00 | 2.58 2.59"]}, "curves_in_HSE06": {"columns": "x | Q in u½Å | the cell's energy in eV above its own minimum, of Te_O(+6) | of Te_O(+5). Brackets mark a point that the curve leaves out, as one charge's electrons are changing their state there or before it, and a dash one that wasn't obtained.", "points": ["-0.76 | -3.26 | 2.672 | –", "-0.61 | -2.61 | 1.459 | (5.130)", "-0.44 | -1.89 | 0.642 | 3.858", "-0.30 | -1.28 | 0.253 | 2.988", "0.00 | 0.00 | 0.000 | 1.657", "0.25 | 1.07 | 0.109 | 0.898", "0.50 | 2.14 | 0.362 | 0.392", "0.75 | 3.21 | 0.699 | 0.099", "1.00 | 4.28 | 1.105 | 0.000", "1.30 | 5.56 | 1.715 | 0.154", "1.58 | 6.78 | 2.498 | 0.631", "1.84 | 7.89 | 3.503 | 1.440", "2.09 | 8.96 | 4.841 | 2.648"]}, "host_crystal": {"primitive_cell_Å": ["-4.7596 0.0000 0.0000", "2.3798 -4.1219 0.0000", "-2.3798 1.3740 4.3321"], "supercell_matrix": [[-2, -3, -1], [0, 2, -1], [3, 0, -1]], "nearest_image_Å": 12.7, "means_over_directions_in_r²SCAN": {"optical_permittivity": 3.1, "static_permittivity": 10.1, "mean_longitudinal_optical_phonon_meV": 108}, "masses_of_one_band_and_valley_in_HSE06": {"electron": {"density_of_states": 0.38, "harmonic_mean": 0.38}, "hole": {"density_of_states": 2.1, "harmonic_mean": 0.9}}}, "notes_on_the_results": {"notes_with_values_in_HSE06_unless_they_name_another_method": ["In Te_O(+6), Te has left its site.", "The search for starts, in HSE06 or r²SCAN, met a state well under its own lowest Te_O(+6), at this charge or another, in which the host had rearranged further or another defect had formed. That state wasn't taken as a start.", "In Te_O(+5), Te has left its site.", "In HSE06, DD-r²SCAN, HISS and r²SCAN the charge correction of Te_O(+6) is large or fits poorly, so the level is less sure.", "In HSE06, DD-r²SCAN, HISS and r²SCAN the charge correction of Te_O(+5) is large or fits poorly, so the level is less sure."]}, "run_times": ["HSE06 relaxation and search for lower electronic states in our DFT code, 3 runs (190 atoms): 18 to 32 s each on one H100.", "HSE06 in our DFT code: both charges' relaxations, the points of both curves, and the searches for lower electronic states (190 atoms): 138 s on one H100.", "HSE06 relaxation of the perfect supercell, and band edges in the primitive cell, in our DFT code (190 atoms): 22 s on one H200.", "HSE06 electron–phonon couplings with the band edges in our DFT code (190 atoms): 106 s on one H100.", "DD-r²SCAN in our DFT code: both charges' relaxations, the points of both curves, and the searches for lower electronic states (190 atoms): 201 s on one H100.", "DD-r²SCAN relaxation of the perfect supercell, and band edges in the primitive cell, in our DFT code (190 atoms): 14 s on one H200.", "HISS in our DFT code: both charges' relaxations, the points of both curves, and the searches for lower electronic states (190 atoms): 185 s on one H100.", "HISS relaxation of the perfect supercell, and band edges in the primitive cell, in our DFT code (190 atoms): 28 s on one H200.", "r²SCAN in our DFT code: both charges' relaxations, the points of both curves, and the searches for lower electronic states (190 atoms): 622 s on 32 vCPUs (AMD EPYC 9755).", "r²SCAN relaxation of the perfect supercell, and band edges in the primitive cell, in our DFT code (190 atoms): 12 s on 32 vCPUs (AMD EPYC)."]}